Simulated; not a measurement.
{"formula": "LaTa2O5N", "space_group": "P2_1", "property": "Bader charges", "method": {"name": "r²SCAN, with Bader's analysis of the density", "program": "our DFT code", "known_error": "In our tests on over 100 crystals, our DFT code's and VASP's mean charges of an element differed by 0.01 e in the median, and by about 0.3 e at most, in perchlorates, where our DFT code's match a calculation with all the electrons."}, "notes": ["Sites are numbered by element in the order of the structure's list, and are given only where an element's atoms differ by 0.05 e or more.", "A Bader charge is not an oxidation state: in a salt it's usually smaller, and in an alloy it also counts how the atoms share the space.", "Our own script averages the atoms' charges, and gives any maximum of the density on a bond between two like atoms of a non-metal or metalloid to those atoms.", "The values leave out spin–orbit coupling.", "The remaining notes are on the crystal's structure and ground state.", "The gap in r²SCAN is typically 20 to 30% too narrow, by our tests."], "structure": {"cell": {"a": 5.508, "b": 11.182, "c": 7.665, "beta": 90.1}, "sites": [["La", "2a", 0.2038, 0, -0.0008], ["La", "2a", 0.2912, 0.9258, 0.5009], ["Ta", "2a", 0.2072, 0.3189, 0.2525], ["Ta", "2a", 0.2222, 0.3249, 0.747], ["Ta", "2a", 0.2864, 0.6178, 0.7436], ["Ta", "2a", 0.2912, 0.61, 0.253], ["O", "2a", 0.0248, 0.496, 0.2853], ["O", "2a", 0.0307, 0.4921, 0.7165], ["O", "2a", 0.1059, 0.3474, 0.9994], ["O", "2a", 0.1199, 0.7556, 0.2987], ["O", "2a", 0.2089, 0.6099, 0.0012], ["O", "2a", 0.3789, 0.1739, 0.1916], ["O", "2a", 0.3818, 0.1762, 0.809], ["O", "2a", 0.3998, 0.5907, 0.4989], ["O", "2a", 0.4749, 0.4468, 0.2139], ["O", "2a", 0.4885, 0.4375, 0.788], ["N", "2a", 0.1245, 0.7603, 0.6997], ["N", "2a", 0.2979, 0.3216, 0.5008]], "relaxed_in": "r²SCAN", "starting_structure": "a calculated one from the Materials Project"}, "values": {"mean_charges_e": {"La": 2.21, "Ta": 2.92, "O": -1.3, "N": -1.54}, "charges_of_unlike_sites_e": {"La1": 2.24, "La2": 2.18, "Ta1": 2.87, "Ta2": 2.92, "Ta3": 2.88, "Ta4": 3.03, "O1": -1.32, "O2": -1.33, "O3": -1.31, "O4": -1.28, "O5": -1.29, "O6": -1.28, "O7": -1.28, "O8": -1.29, "O9": -1.34, "O10": -1.32}, "mean_basin_volumes_Å3": {"La": 18.0, "Ta": 9.4, "O": 13.2, "N": 15.1}}, "ground_state": {"method": "r²SCAN", "program": "our DFT code", "energy_above_hull_meV_per_atom": 26, "magnetic_order": "none"}, "run_times": {"this_property": ["Our DFT code, r²SCAN single point with Bader charges (36 atoms, 84 k-points): 45 s on 16 vCPUs (AMD EPYC)."]}}